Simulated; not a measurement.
{"formula": "Y7SbSe5", "space_group": "Cmcm", "property": "Bader charges", "method": {"name": "r²SCAN+rVV10, with Bader's analysis of the density", "program": "our DFT code", "known_error": "In our tests on over 100 crystals, our DFT code's and VASP's mean charges of an element differed by 0.01 e in the median, and by about 0.3 e at most, in perchlorates, where our DFT code's match a calculation with all the electrons."}, "notes": ["Sites are numbered by element in the order of the structure's list, and are given only where an element's atoms differ by 0.05 e or more.", "A Bader charge is not an oxidation state: in a salt it's usually smaller, and in an alloy it also counts how the atoms share the space.", "Our own script averages the atoms' charges, and gives any maximum of the density on a bond between two like atoms of a non-metal or metalloid to those atoms.", "Electrons between the atoms, as in an electride, count as an atom's unless the density has a maximum there.", "The values leave out spin–orbit coupling."], "caution": "The crystal's structure or ground state is in some doubt; see the notes after the results.", "values": {"mean_charges_e": {"Y": 1.51, "Sb": -2.26, "Se": -1.67}, "charges_of_unlike_sites_e": {"Y1": 1.41, "Y2": 1.58, "Y3": 1.27, "Y4": 1.74, "Se1": -1.53, "Se2": -1.69, "Se3": -1.71}, "mean_basin_volumes_Å3": {"Y": 18.0, "Sb": 42.9, "Se": 31.4}}, "structure": {"cell": {"a": 4.059, "b": 13.356, "c": 24.026}, "sites": [["Y", "4c", 0, 0.4765, 0.25], ["Y", "8f", 0, 0.0979, 0.6195], ["Y", "8f", 0, 0.1852, 0.1779], ["Y", "8f", 0, 0.3616, 0.537], ["Sb", "4c", 0, 0.8076, 0.25], ["Se", "4a", 0, 0, 0], ["Se", "8f", 0, 0.2762, 0.0712], ["Se", "8f", 0, 0.4523, 0.6412]], "relaxed_in": "r²SCAN+rVV10", "starting_structure": "a calculated one from the Alexandria database"}, "ground_state": {"method": "r²SCAN+rVV10", "program": "our DFT code", "energy_above_hull_meV_per_atom": 0, "magnetic_order": "ferromagnetic", "kind_of_order_is_decided_in_this_method": false}, "notes_on_the_results": {"notes": ["The remaining notes are on the crystal's structure and ground state.", "The magnetic order is undecided, since a rougher run with opposed spins, which are slight within the atomic spheres, ended near or below parallel spins and wasn't followed up. DFT often gives a metal weak moments that the real one lacks, so this one's may not be real."]}, "run_times": {"this_property": ["Our DFT code, r²SCAN+rVV10 single point with Bader charges (26 atoms, 160 k-points, spin-polarised): 4.6 min on 16 vCPUs (Intel Xeon)."]}}